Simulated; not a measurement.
{"material": "amorphous SiO₂/largely crystalline HfO₂ with an oxide layer of 75% Li and 25% W", "family": "dipole layers between amorphous silica and largely crystalline hafnia", "design": {"dopant": "Li", "codopant": "W", "share": 25}, "added_cations_1e14_per_cm2": {"Li": 5.44, "W": 1.81}, "method": "Learned potentials made this structure. NEP89 quenched the two films, and PET-MAD relaxed them, and then, with every mass set to 25 u, melted the middle of the stack at 5000 K, held it at 3200 K for 4.5 ps, cooled it to 1400 K in 9 ps and then to 100 K, and relaxed it. r²SCAN at 500 eV (PAW, Γ point, dipole correction) then relaxed it for up to 12 steps, towards 0.12 eV/Å. Atoms tagged 0 stayed where the potentials put them, and those tagged 2 moved as one body. The undoped stacks' and crystalline oxides' values were calculated beforehand in the DFT code, with the same PAW files. A threshold shift is the vacuum step of a blank, which is the same stack with a layer of HfO₂, less this stack's.", "check_against_measurements": "This method missed its check: for six elements, differences between mean shifts were 0.32 V off, where 0.25 was allowed and predicting no change gives 0.44. That supports a large change's direction, and not its size. The other quantities are unchecked. No measured shift was compared for Li. No measured shift was compared for W.", "limits": "There is no silicon channel, gate metal or fixed charge, and the layer was put at the interface by hand. The potentials have no explicit long-range electrostatics. PET-MAD's energies favour large dipoles more than r²SCAN's do, so it probably exaggerates differences between layers. The slab's free faces can set its gap. The melt's height is fixed by an assumed volume for each oxide, which the added thickness mostly repeats.", "note": "This is one small glass. Its step scatters from glass to glass by 0.6 to 1.2 V, depending on the layer, so only the mean of many is a prediction. A state's shares are as the DFT code divides it among the atoms, and another division would give other shares.", "zero_of_the_shifts": "The blank only adds HfO₂ to HfO₂, which should shift nothing, yet its vacuum step lies 0.26 ± 0.05 V from that of the stack with no layer, for an unknown cause. So the zero of these shifts is unsure by about that much, and those from the blank were mostly more negative than the measured ones.", "threshold_shift_of_all_cells_V": {"mean": -0.741, "standard_error": 0.079, "cells": 127, "mean_from_the_stack_with_no_layer": -0.474}, "r2SCAN": {"vacuum_step_hafnia_less_silica_eV": -1.739, "slab_gap_eV": 3.406, "highest_filled_state_shares": {"O": 0.95, "Si": 0.0, "Hf": 0.05, "Li": 0.0, "W": 0.0}, "lowest_empty_state_shares": {"O": 0.4, "Si": 0.0, "Hf": 0.08, "Li": 0.0, "W": 0.52}, "threshold_shift_V": 0.099, "largest_force_left_eV_per_angstrom": 0.072, "dopants": {"Li": {"effective_coordination_number": 3.54, "oxygen_bond_angstrom": 1.942, "share_of_its_oxygens_on_Si": 0.0, "share_of_its_oxygens_on_Hf": 0.88}, "W": {"effective_coordination_number": 4.16, "oxygen_bond_angstrom": 1.817, "share_of_its_oxygens_on_Si": 0.11, "share_of_its_oxygens_on_Hf": 0.67}}, "Si_O_Si_bridges": 44, "oxygens_on_one_Si": 8, "O_O_bonds": 0}, "HSE06_on_that_structure": {"vacuum_step_hafnia_less_silica_eV": -1.864, "slab_gap_eV": 4.524}, "structure_from_the_learned_potentials": {"cell_angstrom": [10.5, 10.5, 28.0], "elements": "O O Si O Si O Si O O O O Si O Si O O Si O O O O O O Si O O O O Si O O O Si Si Si O O Si O O Si O Si O O Si Si O O Si O Si Si O Si Si O O O O O O O O O O O Si O O Si Si O O Hf Hf O O O Hf Hf O O O O Hf Hf O Hf O Hf Hf O O O O O O O Hf Hf O O O O O O O O O Hf Hf O O O Hf Hf O O Hf O Hf O O O O Hf O Hf Hf O Hf Hf O O O O O Hf O Hf O O O Li O O Li O Li O O O O O W Li Li Li O W", "tags": "00001100111011010101000000110000100001011011001110101111010001100100101011122122111212212221211121221111211112211212122221222111222112221212122111111111111111111", "positions_angstrom": [[2.664, 7.051, 7.322], [5.564, 3.476, 7.793], [6.219, 0.589, 6.823], [2.446, 10.055, 8.733], [5.301, 4.179, 11.552], [7.073, 9.647, 9.678], [6.163, 3.412, 6.293], [1.375, 8.033, 5.289], [8.397, 9.056, 11.754], [7.49, 7.051, 10.174], [10.444, 7.531, 11.605], [8.824, 4.387, 7.111], [5.211, 5.773, 11.666], [7.103, 2.09, 11.32], [7.292, 1.156, 7.935], [3.273, 7.525, 12.189], [5.41, 6.345, 5.799], [4.152, 7.097, 9.67], [6.736, 7.254, 5.49], [10.492, 9.695, 10.049], [0.376, 8.959, 7.541], [8.032, 5.595, 7.791], [9.531, 3.603, 8.351], [0.558, 3.048, 8.373], [3.46, 4.846, 8.372], [6.916, 9.828, 6.089], [4.8, 3.588, 12.999], [5.979, 1.417, 10.31], [0.179, 8.973, 5.942], [4.008, 6.889, 5.105], [3.392, 2.081, 8.394], [5.607, 4.732, 5.476], [0.762, 3.901, 11.205], [7.649, 8.38, 6.281], [3.836, 6.4, 8.249], [9.908, 4.815, 5.97], [5.872, 1.86, 5.826], [10.021, 9.111, 11.522], [5.21, 6.528, 7.398], [1.601, 7.757, 9.614], [9.727, 3.744, 13.811], [7.77, 8.082, 7.891], [4.539, 7.191, 11.247], [9.817, 6.866, 9.066], [9.162, 8.438, 5.643], [3.307, 0.58, 7.771], [8.254, 6.849, 8.762], [0.48, 2.92, 14.523], [0.74, 5.319, 10.473], [0.934, 4.253, 5.865], [2.0, 4.016, 12.204], [4.21, 3.451, 8.657], [7.218, 0.724, 9.478], [7.078, 1.321, 12.723], [1.111, 9.169, 8.96], [7.157, 8.518, 10.829], [0.987, 2.714, 5.243], [4.489, 3.611, 10.273], [1.383, 4.032, 7.394], [1.86, 5.415, 5.232], [4.829, 0.07, 7.519], [0.953, 2.882, 9.946], [8.353, 1.516, 10.394], [2.594, 0.757, 6.316], [7.766, 3.491, 6.311], [6.862, 3.681, 11.436], [0.278, 0.039, 5.436], [2.464, 6.873, 5.702], [5.71, 8.32, 11.526], [0.528, 1.597, 7.625], [0.426, 6.841, 10.228], [1.073, 1.298, 6.095], [5.167, 10.306, 19.303], [9.705, 5.305, 14.276], [6.054, 5.025, 18.35], [2.603, 8.663, 22.474], [1.133, 8.666, 21.08], [1.268, 10.394, 15.546], [9.104, 8.674, 20.873], [2.605, 1.661, 22.473], [5.804, 1.55, 18.671], [7.535, 0.973, 18.027], [10.254, 1.792, 17.04], [1.458, 10.414, 22.895], [9.966, 3.561, 12.189], [2.604, 5.159, 22.471], [0.021, 3.412, 21.358], [3.188, 9.857, 17.48], [7.858, 5.164, 22.458], [3.902, 6.912, 22.844], [5.267, 6.913, 21.368], [1.231, 0.223, 17.51], [3.901, 10.412, 22.849], [5.149, 4.592, 16.776], [10.3, 6.756, 19.132], [7.08, 5.824, 14.841], [9.104, 1.663, 20.876], [2.789, 3.606, 15.529], [1.136, 5.162, 21.075], [5.265, 10.413, 21.371], [1.171, 3.417, 16.749], [7.737, 3.634, 18.704], [10.402, 0.202, 19.181], [9.242, 0.344, 14.57], [3.85, 8.667, 20.888], [0.392, 8.823, 17.459], [10.08, 5.145, 16.84], [5.165, 3.39, 19.231], [8.971, 7.696, 15.589], [6.38, 8.664, 21.075], [5.268, 3.412, 21.368], [0.663, 0.788, 13.987], [3.757, 9.372, 14.811], [6.382, 1.661, 21.081], [10.397, 3.477, 19.155], [0.023, 6.913, 21.357], [4.172, 8.489, 18.795], [9.155, 6.916, 22.826], [6.712, 10.411, 22.893], [7.857, 8.664, 22.46], [9.108, 5.165, 20.873], [1.071, 6.93, 17.392], [1.457, 3.413, 22.895], [9.153, 10.416, 22.836], [3.854, 1.66, 20.887], [3.974, 6.262, 14.76], [9.184, 1.797, 18.718], [1.388, 7.289, 15.416], [7.859, 1.662, 22.464], [0.019, 10.416, 21.361], [3.902, 3.409, 22.844], [2.972, 3.148, 13.621], [7.634, 1.278, 14.539], [6.382, 5.164, 21.074], [6.712, 3.417, 22.889], [1.46, 6.91, 22.889], [5.29, 6.803, 19.171], [9.152, 3.415, 22.829], [9.225, 5.064, 18.753], [3.854, 5.159, 20.888], [2.903, 7.622, 14.152], [1.136, 1.664, 21.079], [6.714, 6.915, 22.888], [2.232, 2.029, 17.637], [5.397, 5.109, 14.781], [7.767, 5.934, 17.476], [0.345, 9.89, 12.645], [10.497, 8.857, 15.544], [4.855, 1.312, 16.928], [9.746, 8.76, 18.977], [5.407, 8.668, 17.052], [2.509, 1.318, 13.389], [2.011, 5.027, 17.618], [2.611, 7.358, 18.562], [8.365, 3.132, 14.436], [4.709, 10.035, 16.172], [3.461, 5.284, 16.256], [3.9, 2.97, 16.956], [2.658, 5.416, 19.378], [6.177, 0.02, 15.218], [8.587, 6.022, 15.654]]}, "structure_after_r2SCAN": {"cell_angstrom": [10.5, 10.5, 28.0], "elements": "O O Si O Si O Si O O O O Si O Si O O Si O O O O O O Si O O O O Si O O O Si Si Si O O Si O O Si O Si O O Si Si O O Si O Si Si O Si Si O O O O O O O O O O O Si O O Si Si O O Hf Hf O O O Hf Hf O O O O Hf Hf O Hf O Hf Hf O O O O O O O Hf Hf O O O O O O O O O Hf Hf O O O Hf Hf O O Hf O Hf O O O O Hf O Hf Hf O Hf Hf O O O O O Hf O Hf O O O Li O O Li O Li O O O O O W Li Li Li O W", "tags": "00001100111011010101000000110000100001011011001110101111010001100100101011122122111212212221211121221111211112211212122221222111222112221212122111111111111111111", "positions_angstrom": [[2.664, 7.051, 7.322], [5.564, 3.476, 7.793], [6.219, 0.589, 6.823], [2.446, 10.055, 8.733], [5.531, 4.166, 11.417], [7.154, 9.669, 9.661], [6.163, 3.412, 6.293], [1.375, 8.033, 5.289], [8.444, 9.148, 11.781], [7.62, 7.102, 10.187], [10.381, 7.523, 11.56], [8.824, 4.387, 7.111], [5.424, 5.758, 11.503], [7.411, 2.165, 11.324], [7.292, 1.156, 7.935], [3.449, 7.364, 12.222], [5.41, 6.345, 5.799], [4.171, 7.121, 9.651], [6.736, 7.254, 5.49], [10.484, 9.692, 10.018], [0.376, 8.959, 7.541], [8.032, 5.595, 7.791], [9.531, 3.603, 8.351], [0.558, 3.048, 8.373], [3.46, 4.846, 8.372], [6.916, 9.828, 6.089], [5.114, 3.549, 12.872], [6.19, 1.405, 10.5], [0.179, 8.973, 5.942], [4.008, 6.889, 5.105], [3.392, 2.081, 8.394], [5.607, 4.732, 5.476], [0.946, 3.868, 11.218], [7.649, 8.38, 6.281], [3.836, 6.4, 8.249], [9.908, 4.815, 5.97], [5.872, 1.86, 5.826], [10.065, 9.122, 11.506], [5.21, 6.528, 7.398], [1.609, 7.758, 9.632], [10.243, 3.643, 13.903], [7.77, 8.082, 7.891], [4.669, 7.153, 11.19], [9.885, 6.767, 9.012], [9.162, 8.438, 5.643], [3.307, 0.58, 7.771], [8.311, 6.852, 8.745], [1.029, 2.774, 14.479], [0.811, 5.323, 10.584], [0.934, 4.253, 5.865], [2.261, 3.929, 12.119], [4.21, 3.451, 8.657], [7.32, 0.745, 9.495], [7.562, 1.656, 12.833], [1.118, 9.16, 8.955], [7.243, 8.56, 10.828], [0.987, 2.714, 5.243], [4.605, 3.571, 10.235], [1.383, 4.032, 7.394], [1.86, 5.415, 5.232], [4.829, 0.07, 7.519], [1.026, 2.894, 9.919], [8.545, 1.52, 10.308], [2.594, 0.757, 6.316], [7.766, 3.491, 6.311], [7.108, 3.753, 11.238], [0.278, 0.039, 5.436], [2.464, 6.873, 5.702], [5.784, 8.328, 11.491], [0.528, 1.597, 7.625], [0.441, 6.813, 10.228], [1.073, 1.298, 6.095], [5.938, 10.034, 19.221], [10.375, 5.23, 14.24], [6.753, 4.742, 18.255], [3.371, 8.387, 22.399], [1.901, 8.39, 21.005], [1.778, 10.084, 15.412], [9.872, 8.398, 20.798], [3.373, 1.385, 22.398], [6.539, 1.288, 18.587], [8.264, 0.735, 17.9], [10.974, 1.528, 16.97], [2.226, 10.138, 22.819], [10.238, 3.422, 12.274], [3.372, 4.883, 22.396], [0.789, 3.136, 21.283], [3.922, 9.613, 17.405], [8.626, 4.888, 22.383], [4.67, 6.636, 22.768], [6.035, 6.637, 21.293], [1.937, -0.049, 17.389], [4.669, 10.136, 22.774], [5.869, 4.283, 16.675], [11.022, 6.478, 19.093], [7.714, 5.814, 14.794], [9.872, 1.387, 20.801], [3.391, 3.402, 15.421], [1.904, 4.886, 21.0], [6.033, 10.137, 21.295], [1.859, 3.176, 16.731], [8.462, 3.344, 18.637], [11.149, -0.055, 19.101], [9.686, 0.518, 14.53], [4.618, 8.391, 20.813], [1.173, 8.542, 17.459], [10.785, 4.918, 16.805], [5.906, 3.118, 19.168], [9.64, 7.529, 15.678], [7.148, 8.388, 20.999], [6.036, 3.136, 21.292], [1.122, 0.606, 13.926], [4.401, 9.199, 14.736], [7.15, 1.385, 21.006], [11.131, 3.208, 19.067], [0.791, 6.638, 21.281], [4.935, 8.218, 18.704], [9.923, 6.64, 22.751], [7.479, 10.135, 22.817], [8.625, 8.389, 22.384], [9.876, 4.889, 20.798], [1.797, 6.629, 17.41], [2.225, 3.137, 22.819], [9.921, 10.14, 22.761], [4.622, 1.384, 20.812], [4.642, 6.108, 14.734], [9.913, 1.524, 18.639], [2.028, 7.006, 15.427], [8.627, 1.386, 22.388], [0.787, 10.14, 21.286], [4.67, 3.133, 22.768], [3.303, 3.02, 13.48], [8.077, 1.372, 14.646], [7.15, 4.888, 20.998], [7.48, 3.141, 22.814], [2.228, 6.635, 22.814], [6.046, 6.529, 19.091], [9.92, 3.139, 22.754], [9.927, 4.788, 18.687], [4.622, 4.883, 20.812], [3.497, 7.437, 14.194], [1.904, 1.388, 21.004], [7.481, 6.639, 22.812], [2.962, 1.748, 17.491], [6.062, 4.961, 14.613], [8.452, 5.661, 17.436], [0.512, 9.849, 12.568], [11.248, 8.485, 15.585], [5.613, 1.072, 16.838], [10.468, 8.491, 18.908], [6.125, 8.387, 16.929], [2.909, 1.178, 13.238], [2.754, 4.745, 17.606], [3.38, 7.084, 18.517], [8.923, 3.226, 14.769], [5.426, 9.78, 16.078], [4.164, 5.01, 16.172], [4.586, 2.672, 16.775], [3.446, 5.142, 19.317], [6.839, -0.212, 15.075], [9.223, 5.862, 15.623]]}, "run_times": ["melt and quench of 2 cells with the learned potential PET-MAD, 64 runs (161 atoms): 2,930 to 5,419 s each on 4 vCPUs (AMD EPYC, Intel Xeon).", "r²SCAN relaxation, 127 runs (161 atoms): 95 to 744 s each on 16 vCPUs (AMD EPYC, Intel Xeon).", "HSE06 single point, 4 runs (161 atoms): 447 to 603 s each on 16 vCPUs (AMD EPYC, Intel Xeon)."]}